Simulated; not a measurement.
{"formula": "Ba2AgAu6Si", "space_group": "R-3m", "property": "orbital make-up of the electronic states", "method": {"name": "r²SCAN, with Löwdin's projections of the states", "program": "our DFT code", "known_error": "In our tests on 61 crystals, our DFT code and VASP agreed within 0.05 eV on a centre and 1 point on a share nine times in ten, but another choice of orbitals often changes a share by 10 to 60% of itself, and typically moves a centre by 0.1 eV, or by 0.3 for an early metal's d and 0.7 for a metal's p."}, "notes": ["Our DFT code projects the states on free atoms' orbitals, made orthogonal by Löwdin's method, and our own script averages over energy, so counts and shares are approximate.", "A shell's centre is the mean energy of the middle 80% of its filled states, over all its element's atoms, and its marks are the means around their 10% and 90% points. Its count includes its share of the bonds, so a formally empty shell has one too.", "Energies are from the Fermi level, and states are counted down to −12 eV, or −17 for Ba 5p and Si 3p. A shell may have gaps between its marks, so its centre is a mean and needn't be a level. Weight in a distant band can pull a mark far out, and the centre too.", "Densities of states are of both spins, and are converged to about 5%, except beside narrow peaks and in dips. Those at the Fermi level are averaged over about 0.1 eV, so beside a steep edge they take in its tail.", "The empty d shell of Ba is projected on for the shares, and not for the counts.", "The d shell of Ba is wide enough to take in part of the neighbours' states, so its weight at the Fermi level can be too high.", "These states are calculated without spin–orbit coupling, which would split Au 5d and Ba 5p."], "caution": "Some of these results are doubtful; see the notes after them.", "values": {"filled_shells": {"Ba 5p": {"electrons_per_atom": 6.0, "centre_eV": -14.34, "lower_mark_eV": -14.5, "upper_mark_eV": -14.2}, "Ag 4d": {"electrons_per_atom": 9.8, "centre_eV": -4.92, "lower_mark_eV": -6.4, "upper_mark_eV": -3.4}, "Au 5d": {"electrons_per_atom": 9.7, "centre_eV": -4.76, "lower_mark_eV": -6.3, "upper_mark_eV": -3.4}, "Si 3p": {"electrons_per_atom": 3.3, "centre_eV": -4.39, "lower_mark_eV": -7.6, "upper_mark_eV": -1.1}}, "states_at_the_fermi_level_per_eV_per_atom": 0.4, "mean_states_per_eV_per_atom_in_ranges_from_the_fermi_level": {"−1.5 to 0 eV": 0.25, "−0.3 to 0 eV": 0.39, "0 to 0.3 eV": 0.4, "0 to 1.5 eV": 0.47}, "shares_at_the_fermi_level_percent": {"Ba 5d": 30, "Au 5d": 10, "Si 3p": 8, "Ag 4d": 2, "the rest": 50}, "states_at_the_fermi_level_per_eV_per_atom_of_its_element": {"Ba 5d": 0.6, "Ag 4d": 0.066, "Au 5d": 0.07, "Si 3p": 0.31}}, "structure": {"cell": {"a": 6.691, "c": 19.029}, "sites": [["Ba", "6c", 0, 0, 0.2813], ["Ag", "3a", 0, 0, 0], ["Au", "18h", 0.143, 0.857, 0.113], ["Si", "3b", 0, 0, 0.5]], "relaxed_in": "r²SCAN", "starting_structure": "a calculated one from the Alexandria database"}, "ground_state": {"method": "r²SCAN", "program": "our DFT code", "energy_above_hull_meV_per_atom": 57, "magnetic_order": "none"}, "notes_on_the_results": {"notes": ["Within 1.5 eV of the Fermi level the density of states, per eV and atom and averaged over about 0.1 eV, is highest (0.62) at +1.10 eV. Within 1.5 eV of the Fermi level it is lowest (0.12) at −1.00 eV.", "The rest of the states lies in shells that aren't named, such as most elements' outer s, or in no orbital, as between the atoms. At the Fermi level it is so large that the named shells are a poor description. Most metals' empty p shells aren't projected on, so their neighbours' counts and shares take in part of that weight.", "The remaining notes are on the crystal's structure and ground state.", "The crystal's relaxation began in space group C2/m with 10 atoms in the primitive cell, and ended within 0.03 Å of the higher symmetry of space group R-3m."]}, "run_times": {"this_property": ["Our DFT code, r²SCAN single point with density of states, 2 runs (10 atoms, 7×7×7 k-mesh, 13×13×13 k-mesh for the density of states): 68 to 86 s each on 16 vCPUs (AMD EPYC).", "Of these, the runs added for the analysis of the shells (methods run: r²SCAN) used 23 vCPU-minutes.", "Of these, the runs added for the analysis of the Fermi level (methods run: r²SCAN) used 18 vCPU-minutes.", "A calculation may also rest on runs that weren't added for it."]}}